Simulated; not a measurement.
{"molecule": "MgH", "what": "The cross section and rate for the ionisation of magnesium monohydride by electrons, with its polarisability, in the gas", "formula": "HMg", "about": "Each species is calculated as one molecule in vacuum, in its lowest form found. Molecules are chosen to fill series, and some have never been made.", "series": ["The ions of MH, in the gas", "The ions of MgX, in the gas"], "method": {"structure": "The lowest form found of the neutral, a doublet, from starts that the learned potential OrbMol-v2 proposed. It was relaxed in ωB97X-D3(BJ), in PySCF.", "cross_section": "The binary-encounter-Bethe (BEB) model of Kim and Rudd (Phys. Rev. A 50, 3954), a formula with no fitted constant, on the binding and kinetic energies of Hartree–Fock orbitals from PySCF 2.15.1. Those are in def2-TZVP. The level with the largest share (97%) of the orbital that ωB97X-D3(BJ)'s ion lacks is moved to ωB97M-V's vertical ionisation energy, as is any that lies above that, and the others keep Hartree–Fock's energies, which are often too deep. The rates depend strongly on those levels, so they're rougher than the peak. It's the total over all the ions that a collision gives, but leaves out excitation followed by autoionisation. Orbitals of like energies are listed together. Atoms beyond Ne have that basis uncontracted, and SBKJC core potentials, after Huo and Kim (Chem. Phys. Lett. 319, 576). Ionisation from those cores is left out.", "on_G₀W₀'s_levels": "The same sum, on ωB97X-D3(BJ)'s orbitals in that basis, with their binding energies from PySCF's G₀W₀ (density-fitted, by analytic continuation), and with no level moved. Each estimates a band of the photoelectron spectrum, without spin–orbit coupling, though beyond about 20 eV a real band often breaks up into satellites. Levels that DFT puts deeper than 40 eV only keep DFT's energies, and are marked so. A level's make-up is Löwdin's, in the free atoms' orbitals. Each spin has levels of its own, which only roughly stand for the ion's multiplets.", "dipole_and_polarisability": "ωB97M-V without its VV10 term, in PySCF, with all electrons in x2c-TZVPPall and diffuse functions. The polarisability is the electronic part alone, from the dipole in small static fields."}, "checks_against_measurements": ["On 13 measured peak cross sections of main-group molecules (etchants, CO2 and halides of Si, Ga, Ge and Sn), BEB on Hartree–Fock's levels is off by a mean of 1.54 Å² (20.6%), and it misses the limits that were set beforehand (20% in values, 50% in their differences, and 85% of those with the right sign). Its mean signed error is -9.8%, and its largest is 3.71 Å². Its differences between related molecules are 38% off, and 10 of the 11 that are clearly not zero have the right sign. On those 13, BEB on G₀W₀'s levels is off by 22.7%, and misses the limits too. On 7 more (alcohols, oxides of nitrogen and C2H2), which are too few to judge, the two are off by 12.5% and 20.6%, or 16.1% and 19.5% with a rough value for SiMe4.", "The rates, and the cross sections away from the peak, aren't checked.", "On 240 measured photoelectron bands up to 20 eV, of 50 small closed-shell molecules with no metal (matched in order), G₀W₀ is off by a mean of 0.24 eV (1.6%) and at most 1.0 eV, which passes the limit of 3% that was set beforehand. On 58 measured first bands of closed shells, many with heavy atoms, G₀W₀ is off by a mean of 0.15 eV (1.3%) and at most 0.5 eV, which passes the limit of 3% that was set beforehand. Radicals' aren't checked.", "On 16 measured polarisabilities (of hydrides, halides, three metallocenes and OsO4), ωB97M-V is off by a mean of 0.31 Å³ (3.6%), which passes the limit of 6% that was set beforehand, as do its trends. It had no case like this one, so this counts as unchecked."], "vertical_ionisation_energy_eV": {"ωB97M-V": 6.88, "PBE0-D3(BJ)": 7.08, "r²SCAN-D4": 7.1, "B2GP-PLYP-D3(BJ)": 6.99, "CCSD(T)": 6.93}, "Hartree–Fock_orbitals_[binding_eV,kinetic_eV,electrons]": [[7.1, 5.7, 1, "moved to the ionisation energy"], [10.0, 8.1, 1], [11.4, 9.0, 1]], "BEB_cross_section_Å²": {"8 eV": 0.414, "10 eV": 1.08, "12 eV": 1.88, "15 eV": 2.93, "20 eV": 3.98, "30 eV": 4.73, "50 eV": 4.64, "70 eV": 4.21, "100 eV": 3.6, "200 eV": 2.4, "500 eV": 1.23, "1000 eV": 0.709}, "its_peak": {"eV": 36, "Å²": 4.81}, "BEB_rate_coefficient_for_Maxwellian_electrons_m³_per_s": {"kT = 2 eV": {"value": 1.2e-15, "with_the_methods'_highest_and_lowest_ionisation_energies": [1e-15, 1.2e-15]}, "kT = 3 eV": {"value": 5.2e-15, "with_the_methods'_highest_and_lowest_ionisation_energies": [4.7e-15, 5.2e-15]}, "kT = 5 eV": {"value": 1.9e-14, "with_the_methods'_highest_and_lowest_ionisation_energies": [1.8e-14, 1.9e-14]}, "kT = 10 eV": {"value": 5.9e-14, "with_the_methods'_highest_and_lowest_ionisation_energies": [5.7e-14, 5.9e-14]}}, "on_G₀W₀'s_levels": {"G₀W₀_levels_[binding_eV,kinetic_eV,electrons,make-up]": [[7.1, 6.2, 1, "56% Mg 3s, 27% H 1s"], [9.9, 8.2, 1, "67% H 1s, 31% Mg 3s"], [10.8, 8.7, 1, "65% H 1s, 34% Mg 3s"]], "BEB_cross_section_Å²": {"8 eV": 0.287, "10 eV": 0.915, "12 eV": 1.76, "15 eV": 2.83, "20 eV": 3.9, "30 eV": 4.68, "50 eV": 4.62, "70 eV": 4.19, "100 eV": 3.59, "200 eV": 2.4, "500 eV": 1.24, "1000 eV": 0.71}, "its_peak": {"eV": 37, "Å²": 4.77}, "BEB_rate_coefficient_for_Maxwellian_electrons_m³_per_s": {"kT = 2 eV": 1e-15, "kT = 3 eV": 4.7e-15, "kT = 5 eV": 1.8e-14, "kT = 10 eV": 5.8e-14}, "agreement": "Its first level, at 7.12 eV, is 4% above ωB97M-V's vertical ionisation energy. Its peak is 1% below that on Hartree–Fock's levels, and its rate at kT = 3 eV is 9% below theirs."}, "in_ωB97M-V": {"dipole_moment_D": 1.55, "mean_polarisability_Å³": 9.09}, "atoms_in_ωB97X-D3(BJ)_Å": "Mg 0.000 0.000 0.000; H -1.492 0.303 0.831", "run_times": ["ωB97X-D3(BJ) relaxations of a neutral species, with its vibrations, and its single points in four functionals and with spin–orbit coupling, and its ions at that structure, its Hartree–Fock orbitals and its dipole in small fields, in PySCF (2 atoms): 32 s on 4 vCPUs (AMD EPYC).", "ωB97X-D3(BJ) single points of a neutral and its cation, with the neutral's Hartree–Fock orbitals and G0W0 levels, in PySCF (2 atoms): 7 s on 4 vCPUs (AMD EPYC)."]}